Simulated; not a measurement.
{"formula": "FeNi3Pt4", "space_group": "I4/mmm", "property": "magnetic ground state among collinear orders", "method": {"name": "r²SCAN", "program": "dft", "known_error": "On metals of V to Ni other than oxides and halides in our tests, it told rightly whether a magnet has a net moment or is an antiferromagnet in 82 of 96, made strong magnets' net moments 14% too large on average, and gave moments to 13 of 22 that have no magnetic order. Its competing phases and elements may have used one too. Put on one zero, their energies agreed within 0.13 meV per atom in nine of ten, but about one magnetic run in fifty ended in another state."}, "notes": ["The moments are spins alone, and a site's is that within a sphere whose radius is about 0.4 of its atom's shortest bond.", "A label such as Ni1 counts that element's sites, in the structure's order.", "The values with spin–orbit coupling rest on a further run, with no atom moved and the spins started along c. All the others leave it out.", "Moments that are too large can reverse the polarisation's sign, as they do in iron.", "In our tests r²SCAN made most magnetic metals' net moments too large, a few by over half. A weak moment can be several times too large, and even a large one may not be real."], "caution": "Some of these results are doubtful; see the notes after them.", "values": {"magnetic_order": "ferromagnetic", "kind_of_order_is_decided_in_this_method": true, "net_moment_μB_per_formula_unit": 7.76, "magnetisation_T": 0.85, "site_moments_μB": {"Fe": 3.44, "Ni1": 1.0, "Ni2": 1.0, "Pt": 0.42}, "spin_polarisation_at_fermi_level_percent": -62, "with_spin_orbit": {"sizes_of_spin_moments_μB": {"Fe": 3.42, "Ni": 0.96, "Pt": 0.39}, "net_spin_moment_μB_per_formula_unit": 7.51}, "without_it_on_the_same_k_points": {"sizes_of_spin_moments_μB": {"Fe": 3.44, "Ni": 0.98, "Pt": 0.4}, "net_spin_moment_μB_per_formula_unit": 7.66}, "list_of_orders": [{"order": "parallel spins", "energy_meV_per_magnetic_atom": 0}, {"order": "spins opposed in none of the Fe–Fe pairs at 3.84 Å and all at 7.72 Å", "energy_meV_per_magnetic_atom": 24}, {"order": "spins opposed in none of the Fe–Fe pairs at 3.84 Å and half at 7.72 Å", "energy_meV_per_magnetic_atom": 47}, {"order": "spins opposed in all of the Fe–Fe pairs at 3.84 Å and half at 7.72 Å", "energy_meV_per_magnetic_atom": 77}]}, "structure": {"cell": {"a": 3.839, "c": 14.447}, "sites": [["Fe", "2a", 0, 0, 0], ["Ni", "2b", 0, 0, 0.5], ["Ni", "4e", 0, 0, 0.2515], ["Pt", "8g", 0, 0.5, 0.1248]], "relaxed_in": "r²SCAN", "starting_structure": "a calculated one from the Alexandria database"}, "ground_state": {"method": "r²SCAN", "program": "dft", "energy_above_hull_meV_per_atom": 0}, "notes_on_the_results": {"notes": ["By their coarse meshes of k-points, the list's energies can be several meV off.", "The polarisation is averaged over about 0.1 eV, and is negative since it favours the minority spin.", "This is the lowest state found from seven collinear starts. The list's distances and energies, per Fe or Ni atom, are from rougher runs with fewer k-points, on the structure relaxed from parallel spins. With the two compared states relaxed and with the full k-points, the best other state lies 21 meV per Fe or Ni atom higher. The list leaves out further states, from +84 up."]}}